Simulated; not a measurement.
{"film": "amorphous InGaZnO₄ of low density (5.53 g/cm³)", "defect": "one added H", "method": "Plane-wave PAW DFT in VASP 6.6.1, with the potentials In_d, Ga_d_GW, Zn, O and H, at 450 eV, in a periodic amorphous cell of about 72 metal atoms, made self-consistent at the one k-point (¼, ¼, ¼). Each run begins with a rough one in PBEsol, which in a charged cell gives a BRMIX warning, as it starts from neutral atoms. Every run is a single point at a structure that r²SCAN relaxed in our DFT code, in a cell that a learned potential had quenched. A defect's structure is a minimum from a search about one site. It needn't be the lowest there, nor its charge the stable one. The cell has one defect for about 100 O, and a uniform background cancels any charge. Its O are matched to the perfect film's by the least movement, which also names any vacant site, and a distance from the defect is from the nearest of that site and its H. The O K edge is the absorption of X-rays by one O's 1s electron, in the dipole approximation, as the mean of three polarisations. The cell is made self-consistent, without spin, with a whole 1s electron or half of one taken from that O and from the cell, in the meta-GGA r²SCAN or LAK. With that density held, the empty levels are found at four special k-points. A line's energy is its level, plus the cost in total energy of the whole hole in the same functional, plus one constant for each method, which puts crystalline ZnO's highest peak at 537.6 eV, the median of seven published spectra, which span 1.1 eV. Lines are Gaussians, 1 eV wide at half height, and there are no vibrations or excitations of a second electron. Everything is for 528 to 548 eV. The edge is where the cross-section first reaches 0.25 Mb, the mean energy is weighted by it, and a peak is a maximum that stands out by 3% of the highest. An initial-state shift is the depth of r²SCAN's 1s level with no hole, less the mean in the perfect cell. For that, the levels of the half of the atoms that lie furthest from the defect are aligned with the perfect cell's. The O is the hydroxyl's, or at a vacancy the one within 4 Å whose level the vacancy changes most, up or down. It's compared with the O at the same site of the perfect film. A film's spectrum would be the mean over all its O. The initial-state shifts aren't corrected for the charged defect's periodic images or background. In, Ga and Zn count as bonded to O within 2.65, 2.35 and 2.5 Å, and to H within 2.45, 2.2 and 2.25, and H to O within 1.3.", "film's_making": "The film is modelled by 8 cubic, periodic and stoichiometric cells of 168 atoms, with no surface and no hydrogen of their own. A learned potential cooled each from a melt, at 10 K/ps from 1,900 to 700 K, in a swollen box that it then released, which left it less dense, with wider voids. r²SCAN relaxed the cells to zero pressure, though a cube keeps a shear stress of about 1 GPa, and aged them: it put a vacancy (neutral, and +2) or a proton at each O, or a hydride beside each metal atom, relaxed, undid that and relaxed again, and kept any form that was over 0.04 eV lower with no O–O or metal–metal bond. A wider search can still find lower ones. A sputtered or ALD film isn't made so, and its structure may differ.", "known_errors": "At three sites in r²SCAN with a whole hole, a 3×3×3 mesh in place of the four k-points changed the cross-section by 1% on average, and moved the edge and peaks by at most 0.1 eV, though a faint peak can come or go. No larger cell was tried, and no second code has repeated a spectrum.", "lab_check": "Six measured peaks of crystalline β-Ga₂O₃, In₂O₃ and Mg(OH)₂ were compared with our nearest ones. On the scale that we had fixed beforehand, from the highest peaks of ZnO and MgO, r²SCAN's with a whole hole were 1.0 eV off on average, or 30% of the peaks' spacing, which misses our bar of 15%. That matched different peaks of MgO, so after seeing the spectra we set the scale here on ZnO alone. On it the miss is 0.5 eV (15%) with a whole hole in either functional, which is no fresh test. Half a hole does as well on the oxides, but gives no separate first peak in the hydroxide. The heights weren't checked, and we found no measured spectrum of a film like these or of a defect.", "series": "O K edges: added H atoms in amorphous InGaZnO₄ of low density (5.53 g/cm³)", "cell": {"name": "cell 2, site 153", "atoms_with_no_defect": "In24 Ga24 Zn24 O96", "side_Å": 12.94, "film's_density_g/cm³": 5.53}, "charge": "+1", "hydrogen_is": "a hydroxyl", "atoms_within_4_Å_of_the_defect_or_described_below,_by_their_numbers_in_this_cell,_xyz_in_Å": "H 168: 0.00 0.00 0.00; O 90: -0.55 0.78 -0.19; O 136: 0.84 -1.62 1.26; Ga 34: -0.41 1.86 1.35; Zn 50: -2.31 0.10 -1.10; Zn 54: -0.05 1.91 -1.91; O 163: 1.31 1.54 1.96; O 108: -2.08 -1.75 -0.84; O 129: 2.81 -0.06 -0.69; Ga 40: 2.56 -1.24 0.69; In 22: -1.14 -2.85 0.67; O 88: 1.03 0.66 -2.97; O 153: -1.51 -1.55 2.55; O 114: -1.85 1.56 2.37; Ga 33: 2.37 -0.50 -2.41; Ga 28: 0.32 -1.49 3.07; O 130: -1.77 0.94 -2.83; O 80: 1.53 3.13 -1.03; O 111: -0.05 3.66 1.07; O 93: 0.01 -2.03 -3.25", "O": "atom 90", "is": "a hydroxyl's O", "neighbours_(and_how_many_O_each_metal_has)": "Ga at 1.88 Å (4 O), Zn at 2.09 Å (4 O), Zn at 2.12 Å (5 O); H at 0.976 Å", "from_the_defect_Å": 0.98, "in_the_perfect_film": "Ga at 1.77 Å (4 O), Zn at 1.91 Å (4 O), Zn at 1.94 Å (5 O)", "moved_from_there_Å": 0.11, "initial-state_shift_in_r²SCAN_eV": 1.78, "of_which_the_change_from_the_perfect_film_eV": 2.37, "absorption_in_the_perfect_film": {"cross-section_in_Mb_at_every_0.5_eV_from_528_eV": {"r²SCAN, whole hole": "0.00 0.00 0.00 0.00 0.00 0.01 0.05 0.12 0.22 0.32 0.41 0.50 0.59 0.78 1.09 1.23 1.12 0.95 0.91 1.00 0.89 0.71 0.63 0.62 0.59 0.54 0.46 0.40 0.36 0.34 0.33 0.33 0.35 0.35 0.34 0.32 0.29 0.28 0.29 0.29 0.28", "r²SCAN, half a hole": "0.00 0.00 0.00 0.00 0.01 0.03 0.07 0.13 0.18 0.24 0.34 0.45 0.53 0.62 0.86 1.07 1.09 1.07 1.18 1.27 1.11 0.94 0.89 0.90 0.86 0.74 0.63 0.55 0.49 0.43 0.42 0.45 0.45 0.44 0.41 0.37 0.34 0.33 0.33 0.31 0.31", "LAK, whole hole": "0.00 0.00 0.00 0.00 0.00 0.02 0.07 0.14 0.25 0.33 0.42 0.51 0.62 0.86 1.12 1.16 1.02 0.91 0.93 0.98 0.81 0.64 0.60 0.59 0.56 0.51 0.43 0.37 0.34 0.32 0.31 0.32 0.34 0.34 0.33 0.31 0.28 0.28 0.29 0.29 0.28"}, "peaks_in_eV_(and_Mb)": {"r²SCAN, whole hole": "535.5 (1.23), 537.5 (1.00)", "r²SCAN, half a hole": "537.4 (1.27)", "LAK, whole hole": "535.3 (1.18), 537.4 (0.99)"}, "edge_eV": {"r²SCAN, whole hole": 532.12, "r²SCAN, half a hole": 532.55, "LAK, whole hole": 532.01}, "mean_energy_eV": {"r²SCAN, whole hole": 538.51, "r²SCAN, half a hole": 538.96, "LAK, whole hole": 538.41}}, "absorption_with_the_defect": {"cross-section_in_Mb_at_every_0.5_eV_from_528_eV": {"r²SCAN, whole hole": "0.00 0.00 0.00 0.00 0.00 0.00 0.00 0.00 0.00 0.00 0.01 0.04 0.12 0.25 0.46 0.72 0.99 1.24 1.50 1.77 1.82 1.60 1.27 1.03 0.93 0.74 0.51 0.41 0.42 0.44 0.41 0.36 0.30 0.26 0.24 0.25 0.27 0.29 0.29 0.29 0.28", "r²SCAN, half a hole": "0.00 0.00 0.00 0.00 0.00 0.00 0.00 0.00 0.00 0.00 0.01 0.04 0.09 0.17 0.25 0.36 0.47 0.62 0.86 1.17 1.45 1.66 1.81 1.91 1.75 1.30 0.89 0.76 0.73 0.69 0.60 0.49 0.40 0.35 0.32 0.32 0.35 0.36 0.35 0.34 0.33", "LAK, whole hole": "0.00 0.00 0.00 0.00 0.00 0.00 0.00 0.00 0.00 0.00 0.01 0.06 0.15 0.29 0.51 0.80 1.04 1.23 1.44 1.70 1.70 1.51 1.25 1.02 0.89 0.71 0.48 0.39 0.40 0.42 0.40 0.35 0.29 0.26 0.24 0.25 0.27 0.28 0.29 0.28 0.27"}, "peaks_in_eV_(and_Mb)": {"r²SCAN, whole hole": "537.8 (1.84)", "r²SCAN, half a hole": "539.5 (1.91)", "LAK, whole hole": "537.7 (1.74)"}, "edge_eV": {"r²SCAN, whole hole": 534.49, "r²SCAN, half a hole": 534.97, "LAK, whole hole": 534.4}, "mean_energy_eV": {"r²SCAN, whole hole": 539.31, "r²SCAN, half a hole": 540.21, "LAK, whole hole": 539.25}}, "change_from_the_perfect_film_eV": {"edge": {"r²SCAN, whole hole": 2.37, "r²SCAN, half a hole": 2.42, "LAK, whole hole": 2.39}, "mean energy": {"r²SCAN, whole hole": 0.8, "r²SCAN, half a hole": 1.25, "LAK, whole hole": 0.84}}, "run_times": ["r²SCAN ground state, with core levels and field gradients, in VASP, 2 runs (168 to 169 atoms): 457 to 1,280 s each on 16 vCPUs (Intel Xeon).", "r²SCAN single point with a core hole, and its absorption at that density, in VASP, 2 runs (168 to 169 atoms): 1,950 to 2,943 s each on 16 vCPUs (AMD EPYC, Intel Xeon).", "r²SCAN single point with half a core hole, and its absorption at that density, in VASP, 2 runs (168 to 169 atoms): 2,631 to 2,811 s each on 16 vCPUs (AMD EPYC).", "LAK single point with a core hole, and its absorption at that density, in VASP, 2 runs (168 to 169 atoms): 1,661 to 3,143 s each on 16 vCPUs (AMD EPYC).", "LAK ground state, with core levels and field gradients, in VASP, 2 runs (168 to 169 atoms): 743 to 805 s each on 16 vCPUs (AMD EPYC, Intel Xeon)."]}